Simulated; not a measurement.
{"series": "Al(CH3)2Cl* → Al(CH3)2* + Cl*, on the clean faces of conductors", "what_changes": "the face", "about": "These values are gathered from the members' own records, and the series may have further members that aren't given here. A pair of members is compared in the methods that have both. The methods disagree on it if two put it in opposite orders, each by more than any stated margin, and it's otherwise too close to tell if one is within that margin. Signs are counted likewise. A percentage is null where the mean size is within the margin. Agreement between methods doesn't show that they're right.", "quantities": [{"quantity": "the reaction's energy, in eV", "methods_and_checks": ["Plane-wave PAW DFT. rev-vdW-DF2 made the structures and vibrations, from starts that learned potentials proposed, and r²SCAN+rVV10, optB88-vdW and RPBE are single points on those structures. optB88-vdW is close kin to rev-vdW-DF2, so their agreement shows little, and RPBE has no dispersion, so it binds large fragments too weakly. A star marks what is adsorbed. Each fragment is alone in its cell on a clean face, where a film that grows is crowded and rough. Energies are electronic, with no zero-point energy unless they say so. Against 9 binding energies of H, O and small molecules on Ru, Rh and Ir, derived from measurements, the mean absolute error was 0.33 eV (29% of the mean size) in rev-vdW-DF2, 0.49 (43%) in r²SCAN+rVV10, 0.33 (29%) in optB88-vdW and 0.29 (25%) in RPBE. In rev-vdW-DF2, all of them were too strong. RPBE's error is mostly that of NH₃ and two alkanes, which it binds too weakly or not at all. In rev-vdW-DF2, 7 differences between them of over 0.2 eV (0.61 on average) were 25% off, and 100% had the right sign. So rev-vdW-DF2 missed our pass mark (0.2 eV and 25%, with differences under 50% off and 85% right in sign). Trends between faces are barely tested. No measured case had a halogen, a precursor or a large ligand, or was on Mo or a compound. In all 26 whole reactions that were checked against tabulated enthalpies (of metal halides, carbonyls and RuO₄), all four methods put the way from the gaseous precursor to the film too far uphill, by a mean 1.6 to 1.9 eV a molecule (47% to 57% of the mean size). Their spread doesn't show this error, and how it's shared among the steps is unknown."], "members": [{"member": "Al₃Sc(111)", "note": "Al(CH3)2Cl* is taken as it lands from the gas, with no full bond from its Al to the slab. A form with one may be much lower, and may be the one in which it lands on another face.", "rev-vdW-DF2": -0.16, "r²SCAN+rVV10": -0.2, "optB88-vdW": -0.12, "RPBE": -0.07}, {"member": "Al₃Ta(110)", "rev-vdW-DF2": 0.43, "r²SCAN+rVV10": 0.54, "optB88-vdW": 0.41, "RPBE": 0.31}, {"member": "Al₃Ti(110)", "rev-vdW-DF2": -0.05, "r²SCAN+rVV10": -0.1, "optB88-vdW": -0.05, "RPBE": -0.16}, {"member": "CoAl(110)", "rev-vdW-DF2": -0.2, "r²SCAN+rVV10": -0.26, "optB88-vdW": -0.14, "RPBE": -0.19}, {"member": "Cu(111)", "rev-vdW-DF2": 0.23, "r²SCAN+rVV10": 0.16, "optB88-vdW": 0.29, "RPBE": 0.23}, {"member": "D0₂₃-ZrAl₃(110)", "rev-vdW-DF2": 0.02, "r²SCAN+rVV10": 0.04, "optB88-vdW": 0.05, "RPBE": -0.06}, {"member": "IrAl(110)", "rev-vdW-DF2": 0.28, "r²SCAN+rVV10": 0.23, "optB88-vdW": 0.35, "RPBE": 0.3}, {"member": "Mo(110)", "rev-vdW-DF2": -0.43, "r²SCAN+rVV10": -0.41, "optB88-vdW": -0.41, "RPBE": -0.52}, {"member": "Mo(111)", "rev-vdW-DF2": -0.08, "r²SCAN+rVV10": -0.11, "optB88-vdW": -0.06, "RPBE": -0.05}, {"member": "Mo(321)", "rev-vdW-DF2": -0.66, "r²SCAN+rVV10": -0.69, "optB88-vdW": -0.66, "RPBE": -0.96}, {"member": "Ni(111)", "note": "Al(CH3)2Cl* has a pose 0.14 eV lower in rev-vdW-DF2 that counts as broken, though its Al–C distance is only 2.81 Å, so its energy depends on where a bond is taken to end.", "rev-vdW-DF2": -0.2, "r²SCAN+rVV10": -0.17, "optB88-vdW": -0.19, "RPBE": -0.24}, {"member": "NiAl(100)", "rev-vdW-DF2": -0.19, "r²SCAN+rVV10": -0.22, "optB88-vdW": -0.14, "RPBE": -0.27}, {"member": "NiAl(110)", "rev-vdW-DF2": 0.18, "r²SCAN+rVV10": 0.05, "optB88-vdW": 0.27, "RPBE": 0.25}, {"member": "Ni₂Al₃(10-11)", "rev-vdW-DF2": -0.07, "r²SCAN+rVV10": -0.16, "optB88-vdW": -0.02, "RPBE": -0.14}, {"member": "Rh(100)", "rev-vdW-DF2": -0.24, "r²SCAN+rVV10": -0.32, "optB88-vdW": -0.18, "RPBE": -0.12}, {"member": "Rh(111)", "rev-vdW-DF2": -0.29, "r²SCAN+rVV10": -0.25, "optB88-vdW": -0.25, "RPBE": -0.21}, {"member": "Rh(211)", "rev-vdW-DF2": -0.58, "r²SCAN+rVV10": -0.69, "optB88-vdW": -0.43, "RPBE": -0.25}, {"member": "RhAl(110)", "rev-vdW-DF2": 0.08, "r²SCAN+rVV10": -0.01, "optB88-vdW": 0.14, "RPBE": 0.13}, {"member": "Ru(0001)", "rev-vdW-DF2": -0.49, "r²SCAN+rVV10": -0.38, "optB88-vdW": -0.43}, {"member": "RuAl(100)", "rev-vdW-DF2": 0.54, "r²SCAN+rVV10": 0.68, "optB88-vdW": 0.52, "RPBE": 0.38}, {"member": "RuAl(110)", "rev-vdW-DF2": -0.09, "r²SCAN+rVV10": -0.1, "optB88-vdW": -0.02, "RPBE": -0.02}, {"member": "W(110)", "rev-vdW-DF2": -0.33, "r²SCAN+rVV10": -0.41, "optB88-vdW": -0.26, "RPBE": -0.31}, {"member": "γ-TiAl(110)", "rev-vdW-DF2": 0.38, "r²SCAN+rVV10": 0.5, "optB88-vdW": 0.37, "RPBE": 0.33}, {"member": "η₂-CuAl(001)", "rev-vdW-DF2": 0.17, "r²SCAN+rVV10": 0.27, "optB88-vdW": 0.15, "RPBE": 0.18}, {"member": "θ-CuAl₂(001)", "rev-vdW-DF2": 0.34, "r²SCAN+rVV10": 0.33, "optB88-vdW": 0.38, "RPBE": 0.33}, {"member": "θ-CuAl₂(101)", "rev-vdW-DF2": 0.12, "r²SCAN+rVV10": 0.08, "optB88-vdW": 0.13, "RPBE": 0.06}]}, {"quantity": "the barrier, as the rise from the reactants to the highest of them, the top and the products, in eV", "methods_and_checks": ["Plane-wave PAW DFT. rev-vdW-DF2 made the structures and vibrations, from starts that learned potentials proposed, and r²SCAN+rVV10, optB88-vdW and RPBE are single points on those structures. optB88-vdW is close kin to rev-vdW-DF2, so their agreement shows little, and RPBE has no dispersion, so it binds large fragments too weakly. A star marks what is adsorbed. Each fragment is alone in its cell on a clean face, where a film that grows is crowded and rough. Energies are electronic, with no zero-point energy unless they say so. Against 15 barriers of small molecules on Ru, Rh, Ir and NiAl, derived from measurements (three are those of functionals that match molecular beams, one of them RPBE), the mean absolute error was 0.41 eV (46% of the mean size) in rev-vdW-DF2, 0.50 (55%) in r²SCAN+rVV10, 0.35 (39%) in optB88-vdW and 0.16 (18%) in RPBE. On average rev-vdW-DF2 put the 7 from the gas 0.56 eV (77%) too low, the 5 splittings on the surface 0.29 eV (31%) too low and the 3 recombinations 0.28 eV (22%) too high. In rev-vdW-DF2, 29 differences between them of over 0.2 eV (0.87 on average) were 58% off, and 86% had the right sign. So rev-vdW-DF2 missed our pass mark (0.2 eV and 25%, with differences under 50% off and 85% right in sign). RPBE met it. Trends between faces are barely tested. No measured case had a halogen, a precursor or a large ligand, or was on Mo or a silicide. In all 26 whole reactions that were checked against tabulated enthalpies (of metal halides, carbonyls and RuO₄), all four methods put the way from the gaseous precursor to the film too far uphill, by a mean 1.6 to 1.9 eV a molecule (47% to 57% of the mean size). Their spread doesn't show this error, and how it's shared among the steps is unknown."]}]}